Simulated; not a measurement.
{"subject": "a clean grain boundary", "material": "Ru (hcp)", "boundary": "(30-37)[1-210] symmetric tilt boundary", "method": "Plane-wave PAW DFT in our DFT code, at 0 K, without vibrations or spin–orbit coupling. The cell is a periodic bicrystal of 140 atoms, with two equivalent boundaries about 17 Å apart. r²SCAN relaxed its atoms (to 0.01 eV/Å, from a shaken start in place of the program's test for saddles) and its third vector, with the other two held at r²SCAN's bulk lattice. The boundary's energy is the bicrystal's excess over the perfect crystal, on the same k-points in the plane. The work of separation is the energy to part one boundary into two faces in the same repeat, so it has no plastic work and no larger reconstruction. The faces are as the cut leaves them, and may keep part of the boundary. r²SCAN relaxed the faces on a coarser mesh, and their energy is on the bicrystal's. The values in PBEsol and RPBE are single points on r²SCAN's structures, scaled evenly to each method's own bulk volume. The bicrystal's mesh has 64 k-points, a Gaussian smearing of 0.15 eV is extrapolated to none, and the smooth cutoff's middle is 450 eV in r²SCAN, 450 eV in PBEsol and 450 eV in RPBE. The search for lower electronic states was on for these energies.", "search": "Potentials only proposed the structures. 841 trials, many with annealing, varied the grains' slide and the boundary's number of atoms, in one coincidence cell alone. Most ran on the learned potential NEP89, and the learned potential PET-MAD ranked the best. The first two searches, which were independent, ended on the same energy. r²SCAN relaxed 3 candidates, and this is the lowest that ended soundly, or the simplest within 0.003 J/m² plus 0.7% of it. The cut is the weakest that the potential found among 88 flat and wavy ones, with the two weakest compared in r²SCAN.", "lab_check": "This sort missed its lab check, of clean boundaries in metals. The median of three of our higher-energy boundaries stood for a polycrystal. The energies were measured hot, and ours are at 0 K. Works of separation are unchecked.", "our_tests": "These are of samples from all our crystals. Of 62 boundaries searched again, about three times as long and from other seeds, 4 fell by 3 to 5% in energy and no other by over 1%. In 30, grains 1.7 times as thick changed the energy by 1.3% on average (at most 6.5%), and the excess volume by 0.03 Å (10% of its mean). Relaxing 13 again, with no symmetry and the program's own tolerances and test for saddles, left 12 within 0.5%, while one grain of the other transformed. On six, VASP's r²SCAN was within 3% of our DFT code's in the work of separation, and in the energy within 4%, or 0.003 J/m² for a twin of 0.02.", "geometry": {"relation": "The upper grain is the lower one turned by 180° about the boundary's normal.", "disorientation_deg": 76, "lower_grain's_directions": {"x": "[1-210]", "y": "[70-7-6]"}, "r²SCAN_lattice_constants_A": [2.704, 2.704, 4.262], "in_series": ["symmetric tilt about [1-210], at 76° (the tilt angle, which is 0° on (0001))"]}, "boundary_energy_J_m2": {"r²SCAN": 1.574, "PBEsol": 1.655, "RPBE": 1.427}, "work_of_separation_J_m2": {"r²SCAN": 5.29, "PBEsol": 5.71, "RPBE": 4.46}, "agreement": "The methods agree on the sign of the boundary's energy, and span 14% of r²SCAN's value. The methods agree on the sign of the work of separation, and span 24% of r²SCAN's value.", "r²SCAN_plain_faces": {"about": "r²SCAN relaxed the perfect crystal's slab, 14 Å thick or more and in its smallest repeat, at the flat cut on this plane that the potential found weakest. Where the grains' planes differ, it's the mean of their two slabs. The work to those faces is the work of that cleaving less the boundary's energy.", "work_of_cleaving_the_perfect_crystal_J_m2": 6.77, "work_of_separation_to_those_faces_J_m2": 5.2}, "r²SCAN_form": {"about": "A bond joins atoms within 3.24 Å. An atom is disturbed if its nearest shells, of twelve or more atoms, lie, as a root mean square, over a tenth of the shortest bond from their places in either grain. A hole's radius is the distance from its middle to the nearest nucleus. Counts are for one boundary.", "excess_volume_A3_per_A2": 0.18, "repeat_in_coincidence_cells": 1, "repeat's_area_A2": 56.2, "the_boundary's_plane_is": "no mirror or glide plane", "disturbed_atoms_per_nm2": 28.5, "net_bonds_missing_per_nm2": 7.1, "bonds_cut_in_separation_per_nm2": 53.4, "shortest_distances_A": {"bicrystal": {"Ru–Ru": 2.44}, "bulk": {"Ru–Ru": 2.64}}, "roomiest_hole's_radius_A": {"bicrystal": 2.11, "bulk": 1.89}}, "r²SCAN_sites": {"about": "The 12 most disturbed of the boundary's unlike sites, and then the bulk's.", "columns": ["element", "height_over_the_boundary_A", "in_each_repeat", "bonds", "shortest_bond_A", "mean_bond_A", "voronoi_volume_A3", "bader_charge_e"], "rows": [["Ru", 0.21, 1, 11, 2.55, 2.66, 14.1, -0.05], ["Ru", 0.29, 1, 10, 2.61, 2.68, 15.0, 0.01], ["Ru", -2.05, 1, 10, 2.49, 2.6, 13.7, 0.0], ["Ru", -0.64, 1, 12, 2.44, 2.7, 13.6, 0.03], ["Ru", 2.51, 1, 11, 2.59, 2.66, 14.1, 0.0], ["Ru", 0.29, 1, 12, 2.62, 2.7, 13.8, -0.01], ["Ru", 1.69, 1, 12, 2.6, 2.69, 13.8, -0.02], ["Ru", 1.48, 1, 11, 2.5, 2.59, 12.7, 0.02], ["Ru", -1.09, 1, 12, 2.58, 2.69, 13.8, -0.02], ["Ru", 0.29, 1, 11, 2.51, 2.61, 12.9, -0.02], ["Ru", -2.55, 1, 11, 2.54, 2.67, 14.3, 0.02], ["Ru", 3.12, 1, 11, 2.6, 2.68, 14.5, 0.01], ["Ru", "bulk", null, 12, 2.64, 2.67, 13.5, 0.0]]}, "r²SCAN_other_forms": [{"repeat_in_coincidence_cells": 1, "boundary_energy_J_m2": 1.626, "excess_volume_A3_per_A2": 0.2}, {"repeat_in_coincidence_cells": 1, "boundary_energy_J_m2": 1.746, "excess_volume_A3_per_A2": 0.17}], "r²SCAN_structure": {"about": "The relaxed bicrystal, in Cartesian Å. One boundary lies at z = 16.99, and the other at about 0.", "cell": [[2.704, 0.0, 0.0], [-1.352, 20.79, 0.0], [0.0, 0.0, 33.977]], "atoms": ["Ru 2.03 7.15 0.21", "Ru 0.68 4.92 0.29", "Ru 0.68 1.17 0.29", "Ru -0.68 11.77 0.29", "Ru -0.68 18.24 0.29", "Ru -0.68 15.62 0.31", "Ru 2.03 9.36 1.48", "Ru 0.68 20.12 1.58", "Ru 0.68 13.77 1.65", "Ru 2.03 3.17 1.69", "Ru 0.68 17.49 2.27", "Ru 0.68 7.41 2.51", "Ru 0.68 11.26 2.59", "Ru 0.68 1.16 2.95", "Ru 0.68 4.87 3.12", "Ru -0.68 15.53 3.25", "Ru -0.68 19.36 3.68", "Ru 2.03 9.30 3.97", "Ru -0.68 13.05 4.03", "Ru 2.03 3.01 4.35", "Ru 2.03 6.75 4.64", "Ru 0.68 17.43 4.84", "Ru 2.03 0.47 5.07", "Ru 0.68 11.16 5.30", "Ru 0.68 14.90 5.46", "Ru 0.68 4.83 5.81", "Ru 0.68 8.59 6.09", "Ru -0.68 19.29 6.28", "Ru 0.68 2.30 6.51", "Ru -0.68 12.99 6.71", "Ru -0.68 16.74 6.97", "Ru 2.03 6.67 7.28", "Ru -0.68 10.45 7.48", "Ru 2.03 0.37 7.70", "Ru 2.03 4.15 7.96", "Ru 0.68 14.82 8.14", "Ru 0.68 18.60 8.41", "Ru 0.68 8.53 8.72", "Ru 0.68 12.29 8.89", "Ru 0.68 2.21 9.14", "Ru 0.68 5.99 9.43", "Ru -0.68 16.66 9.61", "Ru -0.68 20.45 9.86", "Ru 2.03 10.36 10.15", "Ru -0.68 14.11 10.31", "Ru 2.03 4.07 10.59", "Ru 2.03 7.82 10.89", "Ru 0.68 18.53 11.03", "Ru 2.03 1.52 11.28", "Ru 0.68 12.21 11.56", "Ru 0.68 16.00 11.74", "Ru 0.68 5.89 12.10", "Ru 0.68 9.66 12.32", "Ru -0.68 20.35 12.49", "Ru 0.68 3.37 12.73", "Ru -0.68 14.10 12.88", "Ru -0.68 17.82 13.21", "Ru 2.03 7.74 13.55", "Ru -0.68 11.53 13.84", "Ru 2.03 1.44 13.89", "Ru 2.03 5.26 14.31", "Ru 0.68 15.99 14.44", "Ru 0.68 19.65 14.61", "Ru 0.68 9.45 14.92", "Ru 0.68 13.50 14.94", "Ru 0.68 3.31 15.30", "Ru -0.68 17.64 15.89", "Ru 0.68 7.00 15.94", "Ru 0.68 0.67 16.00", "Ru 0.68 11.44 16.35", "Ru -0.68 13.64 17.20", "Ru 0.68 15.87 17.27", "Ru 0.68 19.62 17.28", "Ru 2.03 9.02 17.28", "Ru 2.03 2.55 17.28", "Ru 2.03 5.17 17.30", "Ru -0.68 11.43 18.47", "Ru 0.68 0.67 18.56", "Ru 0.68 7.02 18.64", "Ru -0.68 17.62 18.67", "Ru 0.68 3.30 19.26", "Ru 0.68 13.38 19.50", "Ru 0.68 9.53 19.58", "Ru 0.68 19.63 19.94", "Ru 0.68 15.92 20.11", "Ru 2.03 5.26 20.24", "Ru 2.03 1.43 20.67", "Ru -0.68 11.49 20.96", "Ru 2.03 7.74 21.01", "Ru -0.68 17.78 21.33", "Ru -0.68 14.04 21.63", "Ru 0.68 3.36 21.82", "Ru -0.68 20.32 22.05", "Ru 0.68 9.63 22.28", "Ru 0.68 5.89 22.45", "Ru 0.68 15.96 22.80", "Ru 0.68 12.20 23.08", "Ru 2.03 1.50 23.27", "Ru 0.68 18.49 23.50", "Ru 2.03 7.80 23.70", "Ru 2.03 4.05 23.96", "Ru -0.68 14.12 24.27", "Ru 2.03 10.34 24.47", "Ru -0.68 20.42 24.69", "Ru -0.68 16.65 24.95", "Ru 0.68 5.97 25.13", "Ru 0.68 2.19 25.40", "Ru 0.68 12.26 25.70", "Ru 0.68 8.50 25.88", "Ru 0.68 18.58 26.13", "Ru 0.68 14.80 26.42", "Ru 2.03 4.13 26.59", "Ru 2.03 0.34 26.85", "Ru -0.68 10.43 27.14", "Ru 2.03 6.68 27.30", "Ru -0.68 16.72 27.58", "Ru -0.68 12.97 27.88", "Ru 0.68 2.26 28.02", "Ru -0.68 19.27 28.27", "Ru 0.68 8.58 28.55", "Ru 0.68 4.79 28.73", "Ru 0.68 14.90 29.09", "Ru 0.68 11.13 29.31", "Ru 2.03 0.44 29.48", "Ru 0.68 17.42 29.72", "Ru 2.03 6.69 29.87", "Ru 2.03 2.97 30.19", "Ru -0.68 13.05 30.54", "Ru 2.03 9.26 30.83", "Ru -0.68 19.35 30.88", "Ru -0.68 15.53 31.30", "Ru 0.68 4.80 31.42", "Ru 0.68 1.14 31.60", "Ru 0.68 11.34 31.91", "Ru 0.68 7.29 31.93", "Ru 0.68 17.48 32.29", "Ru 2.03 3.15 32.88", "Ru 0.68 13.79 32.92", "Ru 0.68 20.12 32.98", "Ru 0.68 9.35 33.34"]}, "notes_on_the_results": {"doubts": ["In r²SCAN the cleaved cell is spin-polarised."]}, "run_times": ["search for the boundary's low forms, on the learned potential NEP89 (in LAMMPS) and the learned potential PET-MAD, 2 runs: 528 to 557 s each on 16 vCPUs (AMD EPYC).", "r²SCAN relaxation of the bulk, in our DFT code (2 atoms): 21 s on 16 vCPUs (AMD EPYC).", "r²SCAN relaxation of one form of the boundary, with single points of it and of the perfect crystal, in our DFT code, 3 runs (140 to 148 atoms): 375 to 460 s each on 32 vCPUs (AMD EPYC, Intel Xeon).", "r²SCAN single points of the bicrystal and the perfect crystal, in our DFT code, 3 runs (140 to 148 atoms): 164 to 179 s each on one H100.", "search for the weakest cut, on the learned potential PET-MAD (140 atoms): 187 s on 16 vCPUs (AMD EPYC).", "r²SCAN relaxation and single point of the cleaved cell, in our DFT code, 2 runs (140 atoms): 10,433 to 33,589 s each on 32 vCPUs (AMD EPYC, Intel Xeon).", "PBEsol relaxation of the bulk, in our DFT code (2 atoms): 17 s on 16 vCPUs (AMD EPYC).", "PBEsol single points of the bicrystal and the perfect crystal, in our DFT code (140 atoms): 78 s on one H100.", "PBEsol single point of the cleaved cell, in our DFT code (140 atoms): 1,545 s on 32 vCPUs (AMD EPYC).", "RPBE relaxation of the bulk, in our DFT code (2 atoms): 17 s on 16 vCPUs (AMD EPYC).", "RPBE single points of the bicrystal and the perfect crystal, in our DFT code (140 atoms): 90 s on one H100.", "RPBE single point of the cleaved cell, in our DFT code (140 atoms): 2,164 s on 32 vCPUs (Intel Xeon).", "search for the perfect crystal's weakest flat cut, on the learned potential PET-MAD (60 atoms): 30 s on 8 vCPUs (AMD EPYC).", "r²SCAN relaxation and single point of the cleaved cell, in our DFT code (60 atoms): 12,262 s on 16 vCPUs (Intel Xeon)."]}